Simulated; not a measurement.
{"formula": "LiNpBe2H8", "space_group": "P-3m1", "property": "relaxed structure and formation energy", "method": {"name": "r²SCAN", "program": "dft", "known_error": "On compounds of Pa to Cm in our tests, with or without rVV10, it missed over 50 measured formation enthalpies by 0.07 to 0.08 eV per atom and 147 volumes by 2.2% on average."}, "notes": ["A learned potential took the relaxation's first steps, and DFT finished it. No distortion of lower symmetry was looked for, except any that an order of spins or orbitals brings, so the crystal may be unstable against one.", "The values with spin–orbit coupling rest on a further run, with no atom moved and the spins started along c. All the others leave it out. With Pa to Cm we haven't tested the coupling's effect on the formation energy against measurement, and it can differ much between functionals and between programs.", "The hull is built from a list of measured and predicted phases of these elements, in the same method. Most of those were relaxed by a learned potential and then loosely by DFT, which in a few left the potential's cell as it was.", "In our tests the cohesive energies of Th to Cm missed by up to 1 eV per atom.", "The formation energy leaves out zero-point energy, which matters with so much hydrogen.", "A label such as H1 counts that element's sites, in the structure's order.", "The formation energy is relative to bcc Li, α-Np, hcp Be and H₂ molecules.", "Our list of phases has no other structure of this formula, so none was compared.", "A partly filled 5f shell has several states in r²SCAN, and a calculation can end in one that is up to 0.1 eV per atom above the lowest, with another gap and another ranking of the magnetic orders.", "The moments on neptunium are the spins alone, without the orbital moment, which opposes the spin and is usually as large or larger. The real moments on neptunium, and their order, may be quite different, or they may vanish.", "Neptunium has no stable isotope, so this crystal is radioactive.", "With spin–orbit coupling a gap in r²SCAN is usually too narrow, so it needn't be nearer the real one than the gap without.", "r²SCAN can choose the wrong magnetic order, or give one to a crystal that really has none."], "caution": "Some of these results are doubtful; see the notes after them.", "values": {"formation_energy_eV_per_atom": -0.337, "energy_above_hull_meV_per_atom": 12, "cohesive_energy_eV_per_atom": 3.02, "band_gap_eV": 1.48, "gap_is_direct": true, "least_direct_gap_eV": 1.48, "density_g_per_cm3": 3.88, "volume_Å3_per_atom": 9.64, "magnetic_order": "ferromagnetic", "kind_of_order_is_decided_in_this_method": false, "net_moment_μB_per_formula_unit": 4.0, "formation_energy_with_spin_orbit_eV_per_atom": -0.318, "band_gap_with_spin_orbit_eV": 1.03, "dimensions_of_bonding": 3, "is_polar": false, "nearest_neighbours_Å": {"Be–H": 1.4, "Li–H": 1.88, "Np–H": 2.25}, "neighbours": {"Li": "6 H at 1.88 Å", "Np": "12 H (6 at 2.25 and 6 at 2.61 Å)", "Be": "4 H (3 at 1.40 and 1 at 1.50 Å) [BeH₄ tetrahedron, angles 105 to 114°]", "H1": "1 Be at 1.50 Å and 3 Np at 2.61 Å", "H2": "1 Be at 1.40 Å, 1 Li at 1.88 Å and 1 Np at 2.25 Å"}, "shortest_distances_of_other_pairs_Å": {"Np–Be": 3.01, "Li–Be": 3.15, "Li–Np": 3.27, "Be–Be": 3.99}, "lowest_mixture_of_other_formulas": [{"formula": "BeH2", "space_group": "Ibam", "share_of_atoms": 0.375, "formation_energy_eV_per_atom": -0.09, "structure_is_from": "the Materials Project"}, {"formula": "NpH3", "space_group": "Pm-3n", "share_of_atoms": 0.333, "formation_energy_eV_per_atom": -0.632, "structure_is_by_analogy": true}, {"formula": "Li2BeH4", "space_group": "P2_1/c", "share_of_atoms": 0.292, "formation_energy_eV_per_atom": -0.357, "structure_is_from": "the Materials Project"}], "energy_above_that_mixture_meV_per_atom": 12}, "structure": {"cell": {"a": 4.519, "c": 6.541}, "sites": [["Li", "1a", 0, 0, 0], ["Np", "1b", 0, 0, 0.5], ["Be", "2d", "1/3", "2/3", 0.2697], ["H", "2d", "1/3", "2/3", 0.4994], ["H", "6i", 0.1607, 0.8393, 0.2145]], "relaxed_in": "r²SCAN", "before_relaxation": {"source": "a calculated one from the Alexandria database", "left_out_as_compressed": true, "compared_with": "the relaxed cell, which is over 3% larger"}}, "notes_on_the_results": {"notes": ["Another state ties with parallel spins, which are shown by convention.", "Through its 6 H, Li shares faces with 2 Np, and corners with 6 Be. Through its 12 H, Np shares faces with 2 Li, and edges with 6 Np and 6 Be. Through its 4 H, Be shares edges with 3 Np, and corners with 3 Li.", "The magnetic order is undecided, since the lowest states are too close to rank with confidence.", "The gap depends on the order: in r²SCAN and on the same k-points, another state, with opposed spins and no net moment, has a gap that is 0.07 eV wider.", "The band gap is direct, at A. Both edges of the gap belong to the majority spin. r²SCAN puts the filled 5f levels of neptunium too high and the empty ones too low, so the real gap may be much wider than r²SCAN's."]}, "run_times": {"relaxation_and_ground_state": ["The learned potential PET-OMat, first guess at the structure, which DFT may not use (12 atoms): 9 s on 4 vCPUs (Intel Xeon).", "r²SCAN single point, 6 runs (spin-polarised): from 10 s (12 atoms, 144 k-points, light settings) to 28 s (12 atoms, 384 k-points) on 4 vCPUs (Intel Xeon), summing to 88 s.", "r²SCAN single point, 4 runs (spin-polarised): from 6 s (24 atoms, 72 k-points, light settings) to 19 s (48 atoms, 48 k-points, light settings) on 16 vCPUs (Intel Xeon), summing to 41 s.", "r²SCAN relaxation (12 atoms, 100 k-points, spin-polarised, 7 steps): 66 s on 4 vCPUs (Intel Xeon).", "r²SCAN single point with band energies (12 atoms, 384 k-points, bands at 75 k-points, spin-polarised): 9 s on 16 vCPUs (Intel Xeon).", "r²SCAN single point with band energies, 2 runs (12 atoms, spin-polarised): 14 s (75 k-points, bands at 11 k-points) and 28 s (384 k-points, bands at 7 k-points) on 4 vCPUs (Intel Xeon).", "r²SCAN+SOC single point with band energies (12 atoms, 75 k-points, bands at 11 k-points): 48 s on 4 vCPUs (Intel Xeon).", "r²SCAN+SOC single point with band energies (12 atoms, 75 k-points, with a search for the band edges over many further k-points): 33 s on 16 vCPUs (Intel Xeon).", "Together these used 39 vCPU-minutes."]}}